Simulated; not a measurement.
{"formula": "V6CrFe2", "space_group": "P-3m1", "property": "optical response and colour of a metal", "method": {"name": "r²SCAN", "program": "dft", "known_error": "In our tests on 21 metals, its reflectance near 633 nm missed the measured one by 4 percentage points in the median, but by 19 to 28 in copper, TiN and AuAl₂, and in an earlier test by 38 in VN."}, "notes": ["The spectrum is that of independent particles, without local fields or spin–orbit coupling. The free electrons' damping isn't calculated, but taken as 0.1 eV. The transitions between bands are smeared by 0.1 eV, and their lifetimes, which would smooth peaks and dips, are left out.", "A reflectance is a flat surface's at normal incidence, and the colour is that of its mirror reflection in daylight. They and ε are means over polarisations. The film is free-standing and has that mean ε, and the sunlight is AM1.5G. The sphere is far smaller than the wavelength, and a value for a range is a mean over photon energy. The dip is the lowest clear local minimum from 390 to 750 nm, and its place is only rough.", "These are the figures of the magnetic order that is given, and can change much with that order. The plasma energy and colour can be far off if the moments are false.", "The lowest plasmon is taken as the first energy at which ε₁ rises through zero with an ε₂ under 2, or under 5 if that zero is sharp. The strongest peak of energy loss can lie far higher. Over 8 eV ε₁ often grazes zero, so the plasmon can be many eV wide, and another zero could have counted. Its energy hasn't been tested against measurement.", "The remaining notes are on the crystal's structure and ground state.", "r²SCAN puts the magnetic metals Cr, Fe and Co too low in energy beside many of their compounds, so one that has been made can seem unstable, most of all where that element is among its competing phases.", "r²SCAN can give a metal moments that are too large, or that the real one lacks, and can choose the wrong order."], "values": {"unscreened_plasma_energy_of_free_electrons_eV": 3.98, "least_unscreened_plasma_energy_over_polarisations_eV": 3.85, "polarisation_of_plasmon_and_onset": "none, as they are those of the mean ε", "lowest_plasmon_eV": 10.82, "interband_onset_eV": null, "reflectance_percent": {"450 nm": 57, "550 nm": 57, "633 nm": 60, "650 nm": 60}, "permittivity_at_633_nm": {"ε1": -1.3, "ε2": 29}, "dip_in_reflectance": {"wavelength_nm": 440, "reflectance_percent": 57}, "interband_ε2": {"0.5 eV": 108, "0.75 eV": 75, "1 eV": 56, "1.25 eV": 42, "1.5 eV": 35, "2 eV": 28, "3 eV": 24, "5 eV": 9.2}, "plasmonic_quality_−ε1/ε2_at_633_nm": 0.05, "colour_CIELAB": {"L*": 81, "a*": 1, "b*": 1, "C*": 2}, "sunlight_absorbed_by_an_opaque_piece_percent": 36, "daylight_through_a_10_nm_film_percent": 16, "width_of_hyperbolic_range_eV": 0.0, "absorption_of_a_small_sphere_in_water_um2_per_um3": {"400 to 700 nm": 10, "700 to 1350 nm": 3.7}, "mean_interband_ε2_from_800_to_2500_nm": 59}, "structure": {"cell": {"a": 4.1, "c": 7.78}, "sites": [["V", "2c", 0, 0, 0.336], ["V", "2d", "1/3", "2/3", 0.1115], ["V", "2d", "1/3", "2/3", 0.7707], ["Cr", "1a", 0, 0, 0], ["Fe", "2d", "1/3", "2/3", 0.4482]], "relaxed_in": "r²SCAN", "starting_structure": "a calculated one from the Alexandria database"}, "ground_state": {"method": "r²SCAN", "program": "dft", "energy_above_hull_meV_per_atom": 54, "magnetic_order": "ferrimagnetic"}, "notes_on_the_results": {"notes": ["The free electrons' plasma energy is 3.98 eV (4.0 across c and 3.8 along c). The mean ε₁ first rises through zero at 2.16 eV, but with an ε₂ of 26 that is too damped to count as a plasmon. The lowest zero that is sharp, or has little loss, is the plasmon at 10.82 eV.", "Up to 8 eV, the mean ε₂ of the transitions between bands has a local peak of 4.7 at 7.5 eV. It is already over 1 at 0.3 eV, the lowest energy that is looked at, so no onset is given. A clear window, in which it stays under 1 just above the plasmon, is looked for only where the plasmon lies under 5 eV.", "The absorption of a small sphere of it in water has no strong, clear peak between 0.5 and 5 eV, but rises to 40 μm² per μm³ by 5 eV. The sphere's plasmon needs ε₁ near −3.5 and a small ε₂.", "From 2.90 eV to 3.28 eV, ε₁ is negative for one polarisation and positive for another, and that is the widest of several such stretches. But to count as hyperbolic it has to be larger in size than ε₂ in both, and no such range is 0.05 eV wide. Within that stretch it comes nearest at 3.16 eV, where ε is 1.1 + 25i across c and −4.6 + 23i along c."]}, "run_times": {"this_property": ["r²SCAN single point with independent-particle optics (9 atoms, 972 k-points, 146 bands, k·p interpolation between the k-points, spin-polarised): 71 s on 16 vCPUs (AMD EPYC)."]}}